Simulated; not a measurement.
{"formula": "CsAuO", "space_group": "I4/mmm", "property": "vacancy", "of": {"defect": "Au vacancy", "charge": 0}, "method": {"name": "r²SCAN+rVV10 supercell, relaxed in a fixed cell", "program": "dft", "known_error": "In 25 pure metals the vacancy's energy was 0.3 eV from the measured one on average and up to 1.1 eV off, and five vacancies other than O's in compounds with a gap were 0.2 to 1.1 eV too low; no alloy or metallic compound was checked, and of magnetic compounds only two oxides, whose O vacancies were 0.3 and 0.9 eV too high."}, "notes": ["It is in a supercell of 60 atoms that repeats every 10.1 Å.", "In the compound the chemical potential of Au is at most its element's, and wherever it is lower, the vacancy costs less by as much.", "Only the neutral defect was calculated, though in a crystal with a gap a charged one may cost less.", "The values leave out spin–orbit coupling.", "The remaining notes are on the crystal's structure and ground state.", "In our tests on compounds of Rh, Ir, Pd, Pt or Au with oxygen or a halogen, the gap in r²SCAN+rVV10 was typically 30 to 50% narrower than HSE06's, which may itself be too wide."], "caution": "Some of these results are doubtful; see the notes after them.", "values": {"formation_energy_with_its_atom_put_in_its_element_eV": 1.17, "the_same_with_no_atom_moved_eV": 1.58, "element_as": "fcc Au (space group Fm-3m)", "change_of_net_moment_muB": 1.0}, "structure": {"cell": {"a": 10.092, "c": 6.137}, "sites": [["Cs", "8i", 0.2981, 0, 0], ["Au", "8h", 0.3532, 0.3532, 0], ["O", "8j", 0.2163, 0.5, 0]], "relaxed_in": "r²SCAN+rVV10", "starting_structure": "a calculated one from the Materials Project"}, "ground_state": {"method": "r²SCAN+rVV10", "program": "dft", "energy_above_hull_meV_per_atom": 0, "magnetic_order": "none"}, "notes_on_the_results": {"notes": ["Relaxing moves the nearest atoms: 2 O by 0.33 Å outwards.", "The crystal's gap in r²SCAN+rVV10 is 1.55 eV, and the vacancy leaves 1.0 empty states about 0.2 eV above the valence band.", "Many real oxides, nitrides and halides trap a hole on one or two anions beside a cation's vacancy, and a functional without exact exchange tends to spread it. So such a vacancy's empty levels may lie much deeper in the gap, and nothing here shows that it is a shallow acceptor.", "A learned potential (PET-OMat) gave DFT its first guess, and found no other low minimum by pushing the atoms around this vacancy. From the undistorted crystal, DFT reached the same energy.", "The remaining notes are on the crystal's structure and ground state.", "Learned potentials relaxed some other structures of this formula and put them higher, and DFT didn't calculate them, so one may still be lower."]}, "run_times": {"this_property": ["The learned potential PET-OMat, relaxations of a supercell with a vacancy (59 atoms, 1 defect position): 45 s on 16 vCPUs (Intel Xeon).", "r²SCAN+rVV10 relaxation in a fixed cell, 5 runs (9 k-points): from 27 s (60 atoms, 5 steps) to 1.7 min (59 atoms, spin-polarised, 4 steps) on 16 vCPUs (Intel Xeon), summing to 4.8 min.", "r²SCAN+rVV10 single point, 6 runs (59 atoms, 9 k-points, spin-polarised): 39 to 82 s each on 16 vCPUs (Intel Xeon), summing to 6.3 min.", "r²SCAN+rVV10 single point (12 atoms, 45 k-points): 14 s on 4 vCPUs (Intel Xeon).", "Together these used 3.2 vCPU-hours.", "Its runs, timed or not, include those on the perfect crystal, but not any shared ones behind its element's energy."]}}